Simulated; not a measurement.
{"formula": "Sr3Pd4Bi2", "space_group": "C2/m", "property": "optical response and colour of a metal", "method": {"name": "r²SCAN+rVV10", "program": "dft", "known_error": "In our tests on 21 metals, its reflectance near 633 nm missed the measured one by 4 percentage points in the median, but by 19 to 28 in copper, TiN and AuAl₂, and in an earlier test by 38 in VN."}, "notes": ["The spectrum is that of independent particles, without local fields or spin–orbit coupling. The free electrons' damping isn't calculated, but taken as 0.1 eV. The transitions between bands are smeared by 0.1 eV, and their lifetimes, which would smooth peaks and dips, are left out.", "A reflectance is a flat surface's at normal incidence, and the colour is that of its mirror reflection in daylight. They and ε are means over polarisations. The film is free-standing and has that mean ε, and the sunlight is AM1.5G. The sphere is far smaller than the wavelength, and a value for a range is a mean over photon energy.", "The lowest plasmon is taken as the first energy at which ε₁ rises through zero with an ε₂ under 2, or under 5 if that zero is sharp. The strongest peak of energy loss can lie far higher. Over 8 eV ε₁ often grazes zero, so the plasmon can be many eV wide, and another zero could have counted. Its energy hasn't been tested against measurement."], "structure": {"cell": {"a": 10.851, "b": 4.71, "c": 9.059, "beta": 96.72}, "sites": [["Sr", "2a", 0, 0, 0], ["Sr", "4i", 0.3705, 0, 0.6158], ["Pd", "4i", 0.0795, 0, 0.6273], ["Pd", "4i", 0.2592, 0, 0.9137], ["Bi", "4i", 0.33, 0, 0.2194]], "relaxed_in": "r²SCAN+rVV10", "starting_structure": "a calculated one from the Alexandria database"}, "values": {"unscreened_plasma_energy_of_free_electrons_eV": 2.94, "least_unscreened_plasma_energy_over_polarisations_eV": 0.41, "polarisation_of_plasmon_and_onset": "in the direction in which the crystal conducts best", "lowest_plasmon_eV": 10.53, "interband_onset_eV": null, "reflectance_percent": {"450 nm": 41, "550 nm": 48, "633 nm": 52, "650 nm": 52}, "permittivity_at_633_nm": {"ε1": -1.5, "ε2": 17}, "interband_ε2": {"0.5 eV": 12, "0.75 eV": 18, "1 eV": 22, "1.25 eV": 19, "1.5 eV": 21, "2 eV": 16, "3 eV": 8.5, "5 eV": 5.7}, "plasmonic_quality_−ε1/ε2_at_633_nm": 0.09, "colour_CIELAB": {"L*": 75, "a*": 2, "b*": 8, "C*": 8}, "sunlight_absorbed_by_an_opaque_piece_percent": 49, "daylight_through_a_10_nm_film_percent": 35, "width_of_hyperbolic_range_eV": 0.36, "absorption_of_a_small_sphere_in_water_um2_per_um3": {"400 to 700 nm": 21, "700 to 1350 nm": 5.1}, "mean_interband_ε2_from_800_to_2500_nm": 19}, "ground_state": {"method": "r²SCAN+rVV10", "program": "dft", "energy_above_hull_meV_per_atom": 60, "magnetic_order": "none"}, "notes_on_the_results": {"notes": ["The free electrons' plasma energy is 2.94 eV (4.4 along b, 2.5 at 32° from c and 0.4 at 25° from a). The plasmon is given for light polarised in the direction in which the crystal conducts best. That polarisation's ε₁ first rises through zero at 2.57 eV, but with an ε₂ of 8.4 that is too damped to count as a plasmon. The lowest zero that is sharp, or has little loss, is the plasmon at 10.53 eV.", "Up to 8 eV, the mean ε₂ of the transitions between bands has local peaks of 23 at 1.0 eV and 22 at 1.6 eV. For light polarised in the direction in which the crystal conducts best, the ε₂ of the transitions between bands is already over 1 at 0.3 eV, the lowest energy that is looked at, so no onset is given. A clear window, in which it stays under 1 just above the plasmon, is looked for only where the plasmon lies under 5 eV.", "At 633 nm, by axis, ε is −3.2 + 15i along b, −3.2 + 22i at 22° from c and 2.0 + 14i at 15° from a. Depending on the polarisation, the reflectance runs from 46 to 58%, a contrast of 12 points.", "The absorption of a small sphere of it in water has no strong, clear peak between 0.5 and 5 eV, but rises to 64 μm² per μm³ by 5 eV. The sphere's plasmon needs ε₁ near −3.5 and a small ε₂.", "From 0.3 eV, the lowest energy that is looked at, to 0.66 eV the crystal is hyperbolic: ε₁ is negative for one polarisation and positive for another, and in both larger in size than ε₂. The loss matters least at 0.44 eV, where ε is −81 + 42i along b and 19 + 2.8i at 39° from a. Its upper end is set by the negative ε₁, and just beyond it ε is −23 + 23i along b."]}, "run_times": {"this_property": ["r²SCAN+rVV10 single point with independent-particle optics (9 atoms, 288 k-points, 144-point k-mesh for the optics, 166 bands, k·p interpolation between the k-points): 58 s on 16 vCPUs (AMD EPYC)."]}}